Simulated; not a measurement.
{"formula": "SrSc4Cu5", "space_group": "P4/mmm", "property": "relaxed structure and formation energy", "method": {"name": "r²SCAN", "program": "dft", "known_error": "On alloys and other crystals with few anions or none in our tests, it missed measured formation enthalpies by 0.05 eV per atom and volumes by 1.5% on average. Its competing phases and elements may have used any of our builds. Put on one zero, their energies agreed within 0.13 meV per atom in nine of ten, but about one magnetic run in fifty ended in another state."}, "notes": ["The hull is built from a list of measured and predicted phases of these elements, in the same method. Most of those were relaxed by a learned potential and then loosely by DFT, which in a few left the potential's cell as it was.", "In our tests the cohesive energies of 22 transition metals missed by 0.4 eV per atom on average, and a compound carries its elements' errors in proportion.", "The states at the Fermi level are averaged over about 0.1 eV.", "A label such as Sc1 counts that element's sites, in the structure's order.", "The formation energy is relative to fcc Sr (ferromagnetic in r²SCAN, unlike the real metal; the moments lower that metal by about 8 meV per Sr atom), hcp Sc (ferromagnetic in r²SCAN, unlike the real metal; the moments lower that metal by about 40 meV per Sc atom) and fcc Cu.", "Our list of phases has no other structure of this formula, so none was compared."], "structure": {"cell": {"a": 3.318, "c": 16.709}, "sites": [["Sr", "1a", 0, 0, 0], ["Sc", "2g", 0, 0, 0.2155], ["Sc", "2g", 0, 0, 0.4051], ["Cu", "1d", 0.5, 0.5, 0.5], ["Cu", "2h", 0.5, 0.5, 0.1343], ["Cu", "2h", 0.5, 0.5, 0.3094]], "relaxed_in": "r²SCAN", "before_relaxation": {"source": "a guess, made by putting other elements into a known structure and scaling its cell", "space_group": "P4/mmm", "cell": {"a": 3.343, "c": 16.896}, "sites": [["Sr", "1a", 0, 0, 0], ["Sc", "2g", 0, 0, 0.2074], ["Sc", "2g", 0, 0, 0.4027], ["Cu", "1d", 0.5, 0.5, 0.5], ["Cu", "2h", 0.5, 0.5, 0.1195], ["Cu", "2h", 0.5, 0.5, 0.306]]}}, "values": {"formation_energy_eV_per_atom": -0.171, "energy_above_hull_meV_per_atom": 64, "cohesive_energy_eV_per_atom": 3.91, "band_gap_eV": 0.0, "states_at_fermi_level_per_eV_per_atom": 0.68, "unenhanced_sommerfeld_coefficient_mJ_per_K2_per_mol_of_atoms": 1.59, "density_g_per_cm3": 5.28, "volume_Å3_per_atom": 18.4, "magnetic_order": "none", "dimensions_of_bonding": 3, "is_polar": false, "nearest_neighbours_Å": {"Sc–Cu": 2.71, "Sr–Cu": 3.25}, "neighbours": {"Sr": "8 Cu at 3.25 Å, 4 Sr at 3.32 Å and 2 Sc at 3.60 Å", "Sc1": "8 Cu (4 at 2.71 and 4 at 2.82 Å), 5 Sc (1 at 3.17 and 4 at 3.32 Å) and 1 Sr at 3.60 Å", "Sc2": "8 Cu (4 at 2.83 and 4 at 2.84 Å) and 6 Sc (2 at 3.17 and 4 at 3.32 Å)", "Cu1": "8 Sc at 2.83 Å and 6 Cu (2 at 3.19 and 4 at 3.32 Å)", "Cu2": "4 Sc at 2.71 Å, 5 Cu (1 at 2.93 and 4 at 3.32 Å) and 4 Sr at 3.25 Å", "Cu3": "8 Sc (4 at 2.82 and 4 at 2.84 Å) and 6 Cu (1 at 2.93, 1 at 3.19 and 4 at 3.32 Å)"}, "lowest_mixture_of_other_formulas": [{"formula": "ScCu", "space_group": "Pm-3m", "share_of_atoms": 0.6, "formation_energy_eV_per_atom": -0.27, "structure_is_from": "the Materials Project"}, {"formula": "ScCu2", "space_group": "I4/mmm", "share_of_atoms": 0.3, "formation_energy_eV_per_atom": -0.245, "structure_is_from": "the Materials Project"}, {"formula": "Sr", "share_of_atoms": 0.1}], "energy_above_that_mixture_meV_per_atom": 64}, "notes_on_the_results": {"notes": ["DFT reaches this structure both by itself and after a learned potential has taken the relaxation's first steps. No distortion of lower symmetry was looked for, except any that an order of spins or orbitals brings, so the crystal may be unstable against one.", "No lower state came from starting with parallel or opposed spins."]}, "run_times": {"relaxation_and_ground_state": ["The learned potential PET-MAD, first guess at the structure, which DFT may not use (10 atoms): 9 s on 4 vCPUs (Intel Xeon).", "r²SCAN single point, 10 runs (10 atoms): from 7 s (256 k-points, light settings) to 19 s (256 k-points, spin-polarised, light settings) on 4 vCPUs (AMD EPYC), summing to 2.3 min.", "r²SCAN single point, 2 runs (20 atoms, 128 k-points, spin-polarised, light settings): 15 to 17 s each on 16 vCPUs (AMD EPYC).", "r²SCAN relaxation (10 atoms, 256 k-points, 5 steps): 7 s on 16 vCPUs (AMD EPYC).", "r²SCAN relaxation (10 atoms, 72 k-points, 5 steps): 8 s on 4 vCPUs (AMD EPYC).", "r²SCAN single point with band energies (10 atoms, 288 k-points, bands at 141 k-points): 11 s on 16 vCPUs (AMD EPYC).", "Together these used 24 vCPU-minutes."]}}